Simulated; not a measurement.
{"what": "The passage of one Xe atom from the gas through graphene with a six-atom hole (one ring) whose 6 rim atoms are replaced by N.", "series": ["Gases through graphene with a six-atom hole (one ring) whose 6 rim atoms are replaced by N (the gas changes)", "Xe through openings in graphene (the opening changes)"], "method": "Plane-wave PAW DFT in VASP 6.6.1, with Gaussian smearing of 0.05 eV, and a correction of the energy for the cell's dipole. Structures, and every value that names no other method, are from r²SCAN+rVV10 on a shifted 2×2 k-mesh, at its own lattice constant. Structures, paths and vibrations are on quicker settings (450 eV, coarser grids and softer datasets), and the values under energies are single points at 500 eV. At each minimum and top the next lower total moment was tried too. So was the next higher, if the free guest and the empty sheet have that much, if moments were opposed, or if the gap for turning a spin was under 1.2 eV. Where a low-lying state had two or more unpaired electrons on separate atoms, one start with those opposed was tried as well. The values of HSE06+D3(BJ), rev-vdW-DF2, RPBE+D3(0) are single points at those structures, from r²SCAN+rVV10's lowest spin state and any of another total within 0.4 eV, and not their own minima or saddles. D3 is added by the library dftd3, with no three-body term. Each value under energies includes the change that r²SCAN+rVV10 gave on a shifted 4×4 k-mesh. The periodic cell is neutral, with one guest, and the sheet free-standing, with no substrate or field. Spin is collinear, with no spin–orbit coupling. Energies are static, with no zero-point or thermal terms, except where they say so.", "search": "The learned potential PET-MAD-S 1.6 proposed the structures. It relaxed the gas from 36 random places and turns within the sheet, each at a fixed height and within 3.0 Å of the defect's middle, and from ten above it. From 1 of the lowest of those in which the gas and the sheet stayed whole, it pulled the gas out to both sides, which gave 1 whole way through. r²SCAN+rVV10 followed the lowest from end to end, by our own optimiser: each image was relaxed across the path, with a spring to its proposed place, and the saddles of any highest humps were then converged with no spring. A saddle's order was tested only in the gas's own vibrations. Minima were relaxed in r²SCAN+rVV10 with every atom free and the cell fixed. No way was tried on which the gas comes out in pieces or changes atoms with the sheet, and reactions weren't searched for, so a lower route or minimum may exist.", "lab_check": "This kind missed four of its five marks against measurements, in r²SCAN+rVV10, one of them only for want of two rates. The barriers out of bilayer silica's cage for Ar, Kr and Xe are 1% under, 11% over and 22% over those that we infer from release temperatures on Ru (Zhong et al., Adv. Funct. Mater. 29, 1806583), so their rise from Ar to Xe is 57% too steep. Ten wells on graphene are 19% deeper in all than values scaled from graphite's, and neon's twice as deep. Three wells' heights are within 4%. Of twelve measured limits on rates through perfect sheets, ten are met, and for two we have no rate. We found no measured barrier for a known vacancy, boundary or hole, so those are unchecked.", "known_errors": "The search can miss a lower path or minimum. Eight random cases were searched again, harder and from another seed: seven gave the same within 2 meV, and one a top 16% higher. In cells 1.8 times as large, three cases on graphene and h-BN had tops and wells within 7%. The other functionals are at the main one's lattice constant, so part of their spread is strain. In graphene and h-BN, RPBE gains about 0.8 eV for each Å by which the sheet's bonds lengthen in all, which can be most of a low barrier, and rev-vdW-DF2 a third of that. On the chalcogenides that turns the relaxations' noise into up to 0.01 eV, or all of helium's well. ", "definitions": "Energies count from the free, relaxed gas and the empty sheet, unless they say otherwise. The path runs from above the sheet to below it. A height is that of the gas's centre of mass over the sheet's middle plane, as that lies about the opening. A well is a minimum in which the gas is whole, and none of its atoms lies within 1.2 times their covalent radii's sum of one of the sheet's. A minimum that fails that test counts as bonded, but for a noble gas's. The energy that is simply called the well's is that of the lowest before the path's first hump, or where the faces are alike, of any deeper one after its last, whose mirror image would come first. One within the opening is any between the first and last humps, and can lie outside the sheet. The contacts are the shortest, and the tightest for the atoms' covalent radii, and needn't be whole shells. An element's widening is the mean move, away from the gas and within the sheet's plane, of its atom that is nearest to the gas and any up to 0.3 Å further.", "empty_sheet": {"cell": "C60N6", "lattice_constant_A": 2.456, "faces_are_alike": true, "widest_straight_channel_radius_to_the_nuclei_A": 2.84, "buckling_A": 0.0, "cell_moment_muB": 0, "about": "It was relaxed from the lowest form that an earlier search, in our DFT code, had found from starts near the plain cut. One whose atoms have hopped to other sites could be lower.", "largest_move_as_the_opening_relaxed_A": 0.07}, "free_gas": {"moment_muB": 0}, "energies": {"top_over_the_free_gas_eV": {"r²SCAN+rVV10": 2.1, "HSE06+D3(BJ)": 1.97, "rev-vdW-DF2": 2.04, "RPBE+D3(0)": 2.45}, "well_over_the_free_gas_eV": {"r²SCAN+rVV10": -0.246, "HSE06+D3(BJ)": -0.272, "rev-vdW-DF2": -0.228, "RPBE+D3(0)": -0.196}, "top_over_the_well_eV": {"r²SCAN+rVV10": 2.35, "HSE06+D3(BJ)": 2.25, "rev-vdW-DF2": 2.27, "RPBE+D3(0)": 2.65}}, "agreement": {"top_over_the_free_gas": "The 4 functionals span 0.48 eV (23% of r²SCAN+rVV10's value), and agree on the sign.", "well_over_the_free_gas": "The 4 functionals span 0.076 eV (31% of r²SCAN+rVV10's value), and agree on the sign."}, "the_gas's_vibrations_per_cm": {"about": "Harmonic, with the sheet held still, and negative where imaginary. Those under about 100 are within the noise.", "at_the_top": [139, 142], "along_the_path": -105}, "what_zero_point_energy_would_add_to_the_top_eV": 0.017, "rates": {"about": "Passages a second through one opening, from the gas at 1 bar, by harmonic transition-state theory with no tunnelling: the prefactor times exp(−top/kT). The prefactor has the ideal gas's free energy, and its vibrations and zero-point energy, free and at the top, with the sheet held still and soft or imaginary modes taken as at least 50 cm⁻¹. It counts one saddle, however many alike there are, and assumes that the opening is empty, so it's rough, by a factor of ten or more. A method whose rate would exceed that at which the gas arrives at the channel is left out.", "at_25_C": {"the_gas's_entropy_J_per_mol_K": 170, "log10_of_arrivals_per_s": 8.5, "log10_of_the_prefactor_per_s": 5.3, "log10_of_the_rate_per_s": {"r²SCAN+rVV10": -30.2, "HSE06+D3(BJ)": -28.0, "rev-vdW-DF2": -29.1, "RPBE+D3(0)": -36.1}, "spread_in_decades": 8.1}, "at_400_C": {"the_gas's_entropy_J_per_mol_K": 187, "log10_of_arrivals_per_s": 8.4, "log10_of_the_prefactor_per_s": 5.5, "log10_of_the_rate_per_s": {"r²SCAN+rVV10": -10.2, "HSE06+D3(BJ)": -9.2, "rev-vdW-DF2": -9.7, "RPBE+D3(0)": -12.8}, "spread_in_decades": 3.6}}, "well_before_the_top": {"height_A": 2.42, "from_the_axis_A": 0.0, "closest_contacts_A": ["Xe to N 3.73", "Xe to N 3.73", "Xe to N 3.73", "Xe to N 3.73", "Xe to N 3.73", "Xe to N 3.73"], "bader_charge_e": 0.01, "largest_move_of_a_sheet_atom_A": 0.01, "cell_moment_muB": 0}, "top_of_the_path": {"height_A": 0.01, "from_the_axis_A": 0.0, "closest_contacts_A": ["Xe to N 2.89", "Xe to N 2.89", "Xe to N 2.89", "Xe to N 2.89", "Xe to N 2.89", "Xe to N 2.89"], "bader_charge_e": 0.14, "widening_A": {"N": 0.05}, "largest_move_of_a_sheet_atom_A": 0.06, "cell_moment_muB": 0, "energy_of_deforming_the_sheet_alone_eV": 0.15}, "path": {"about": "In r²SCAN+rVV10 on the quicker settings and the coarser mesh, with the smearing's entropy. Here energies count from the first image, in which the gas is already near the sheet, at about -0.20 eV from the free gas. The images include the saddles that were climbed. The others are only roughly relaxed, on springs, and can lie a few per cent over those. Of two humps that mirror each other only one was climbed.", "images_height_A": [3.0, 2.45, 1.92, 1.37, 0.82, 0.01, -0.81, -1.37, -1.91, -2.45, -3.0], "images_eV": [0.0, -0.04, 0.04, 0.43, 1.15, 2.33, 1.16, 0.43, 0.04, -0.04, 0.0], "saddles": [{"height_A": 0.01, "eV": 2.33}]}, "structures": {"about": "Cartesian positions in Å, from r²SCAN+rVV10, of the guest and then of 24 of the sheet's atoms about its way.", "cell": [[14.737, 0.0, 0.0], [-7.368, 12.762, 0.0], [0.0, 0.0, 14.0]], "empty": ["C -1.17 3.50 0.00", "N 0.00 2.84 0.00", "C -1.22 4.94 0.00", "C 2.45 -2.76 0.00", "C 3.67 -3.53 0.00", "N 2.46 -1.42 0.00", "N 2.46 1.42 0.00", "C 3.62 0.74 0.00", "C 1.17 3.50 0.00", "C 2.45 2.76 0.00", "C 3.62 -0.74 0.00", "C 4.89 -1.41 0.00", "C 4.89 1.41 0.00", "C -4.89 -1.41 0.00", "C -3.62 0.74 0.00", "C -2.45 -2.76 0.00", "C -1.17 -3.50 0.00", "C -3.62 -0.74 0.00", "N -2.46 -1.42 0.00", "N -2.46 1.42 0.00", "C -2.45 2.76 0.00", "C 1.22 -4.94 0.00", "N 0.00 -2.84 0.00", "C 1.17 -3.50 0.00"], "well_before_the_top": ["Xe 0.00 0.00 2.41", "C -1.17 3.50 -0.01", "N 0.00 2.84 -0.01", "C -1.22 4.94 0.00", "C 2.45 -2.76 0.00", "C 3.67 -3.53 0.00", "N 2.46 -1.42 -0.01", "N 2.46 1.42 -0.01", "C 3.62 0.74 0.00", "C 1.17 3.50 -0.01", "C 2.45 2.76 -0.01", "C 3.62 -0.74 0.00", "C 4.89 -1.41 0.00", "C 4.89 1.41 0.00", "C -4.89 -1.41 0.00", "C -3.62 0.74 0.00", "C -2.45 -2.76 0.00", "C -1.17 -3.50 0.00", "C -3.62 -0.74 0.00", "N -2.46 -1.42 -0.01", "N -2.46 1.42 -0.01", "C -2.45 2.76 -0.01", "C 1.22 -4.94 0.00", "N 0.00 -2.84 0.00", "C 1.17 -3.51 0.00"], "top_of_the_path": ["Xe 0.00 0.00 0.01", "C -1.17 3.53 0.02", "N 0.00 2.89 0.02", "C -1.23 4.95 0.01", "C 2.47 -2.78 -0.02", "C 3.68 -3.54 -0.01", "N 2.51 -1.45 -0.03", "N 2.50 1.45 -0.02", "C 3.64 0.75 -0.02", "C 1.18 3.53 0.00", "C 2.47 2.78 -0.01", "C 3.64 -0.75 -0.02", "C 4.90 -1.42 -0.01", "C 4.90 1.42 -0.01", "C -4.90 -1.42 0.01", "C -3.64 0.75 0.03", "C -2.47 -2.78 0.02", "C -1.18 -3.53 0.01", "C -3.64 -0.75 0.03", "N -2.50 -1.45 0.03", "N -2.51 1.45 0.03", "C -2.47 2.78 0.02", "C 1.23 -4.95 -0.01", "N 0.00 -2.89 0.00", "C 1.17 -3.53 -0.01"]}, "run_times": ["r²SCAN+rVV10 relaxations of the perfect sheet's unit in VASP, at eight lattice constants (2 atoms): 292 s on 8 vCPUs (AMD EPYC).", "r²SCAN+rVV10 relaxation in VASP, with any trials of other spin states, 5 runs (66 to 67 atoms): 332 to 2,268 s each on 16 vCPUs (AMD EPYC, Intel Xeon).", "a search for resting places and paths, by the learned potential PET-MAD-S 1.6 (67 atoms): 105 s on 8 vCPUs (Intel Xeon).", "r²SCAN+rVV10 relaxation of one image across its path, in VASP, 12 runs (67 atoms): 215 to 1,672 s each on 16 vCPUs (AMD EPYC, Intel Xeon).", "r²SCAN+rVV10 search for a saddle in VASP, with the guest's vibrations and any trials of other spin states there (67 atoms): 2,578 s on 16 vCPUs (AMD EPYC).", "single points in VASP, with any trials of other spin states, by r²SCAN+rVV10, rev-vdW-DF2, RPBE+D3(0), 3 runs (66 to 67 atoms): 1,938 to 5,553 s each on 16 vCPUs (AMD EPYC, Intel Xeon).", "single points in VASP, with any trials of other spin states, by r²SCAN+rVV10, HSE06+D3(BJ), 3 runs (66 to 67 atoms): 1,543 to 10,225 s each on 32 vCPUs (AMD EPYC, Intel Xeon).", "single points in VASP, with any trials of other spin states, by r²SCAN+rVV10 (66 atoms): 411 s on 16 vCPUs (AMD EPYC).", "single points in VASP, with any trials of other spin states, by r²SCAN+rVV10, rev-vdW-DF2, RPBE+D3(0) (1 atoms): 174 s on 8 vCPUs (AMD EPYC).", "single points in VASP, with any trials of other spin states, by r²SCAN+rVV10, HSE06+D3(BJ) (1 atoms): 135 s on 8 vCPUs (AMD EPYC).", "single points in VASP, with any trials of other spin states, by r²SCAN+rVV10 (1 atoms): 55 s on 8 vCPUs (AMD EPYC)."]}